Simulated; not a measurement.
{"formula": "C12H8MnN4S2", "space_group": "C2/c", "property": "dielectric response", "method": {"name": "r²SCAN+rVV10 finite displacements for the vibrations and the Born charges, by forces and Berry phases, and HSE06 perturbation theory for the electronic permittivity, at 0 K, in its magnetic order", "program": "dft", "known_error": "In our tests of this method on magnetic insulators in which HSE06 gave a value, most of them with a U, the electronic permittivity was typically 5% from the measured one (12 crystals, whose mean errors reached 10%), and the static one typically 7% (15, many measured at room temperature, whose mean errors reached 21%), but no tested crystal was molecular or hydrogen-bonded or was made of layers or chains."}, "notes": ["Perturbation theory here doesn't take r²SCAN with spin, so the electronic permittivity is HSE06's, on the same structure.", "Harmonic stretches of bonds to H lie several per cent above the real ones.", "Any group that turns in the real crystal, and would add to the static permittivity, is held here in one orientation.", "The indices and the reflectance, at normal incidence, hold well below the gap and above the vibrations, and the polarisability is by Clausius and Mossotti's relation. A single permittivity is a mean over directions, and the single index and the reflectance follow from the mean electronic permittivity. The principal indices are listed lowest first, and the birefringence is their spread.", "Tensors have x along a and y in the plane of a and b, and a Born tensor is that of the atom at its site's listed position, with a row for each direction of the field. An element's sites are numbered in the structure's order.", "The listed frequencies are harmonic, at Γ and transverse, with each degenerate set given once. Stability away from Γ wasn't calculated.", "The remaining notes are on the crystal's structure and ground state.", "Without a U, the gap in r²SCAN+rVV10 of a compound with moments on an open d shell can be several times too narrow.", "r²SCAN+rVV10 can choose the wrong magnetic order, or give one to a crystal that really has none."], "values": {"static_permittivity": 4.91, "electronic_permittivity": 3.21, "ionic_permittivity": 1.7, "refractive_index": 1.79, "principal_refractive_indices": [1.63, 1.781, 1.952], "birefringence": 0.322, "reflectance_below_the_gap": 0.081, "electronic_polarisability_Å3_per_formula_unit": 31.9, "static_permittivity_tensor": [[4.34, 0, 0.29], [0, 3.95, 0], [0.29, 0, 6.44]], "electronic_permittivity_tensor": [[3.36, 0, -0.56], [0, 3.17, 0], [-0.56, 0, 3.11]], "born_charges_e": [{"site": "Mn", "mean": 2.52, "tensor": [[2.02, 0, -0.14], [0, 2.49, 0], [-0.12, 0, 3.05]]}, {"site": "C1", "mean": -0.19, "tensor": [[-0.04, 0.51, 0], [-0.1, -0.46, 0.07], [0.01, -0.25, -0.08]]}, {"site": "C2", "mean": 0.41, "tensor": [[0.71, 0.4, -0.29], [-0.14, 0.29, 0.1], [-0.3, -0.16, 0.21]]}, {"site": "C3", "mean": 0.2, "tensor": [[0.34, -0.11, -0.26], [0.09, 0.21, -0.05], [-0.22, 0.07, 0.05]]}, {"site": "C4", "mean": -0.31, "tensor": [[-0.61, -0.37, 0.29], [-0.15, -0.06, 0.09], [0.25, 0.17, -0.24]]}, {"site": "C5", "mean": 0.07, "tensor": [[-0.22, -0.44, 0.05], [0.2, 0.34, -0.07], [0.04, 0.24, 0.08]]}, {"site": "C6", "mean": 0.95, "tensor": [[0.15, 0.47, -0.68], [0.53, 0.94, -1.12], [-0.94, -1.56, 1.74]]}, {"site": "N1", "mean": -1.38, "tensor": [[-0.78, 0.35, 0.47], [0.48, -1.38, -0.78], [0.76, -1.14, -1.99]]}, {"site": "N2", "mean": -0.63, "tensor": [[-0.55, -0.17, 0.1], [-0.15, -0.8, 0.04], [0.13, 0.07, -0.56]]}, {"site": "H1", "mean": 0.12, "tensor": [[0.03, 0.02, 0.08], [0, 0.2, 0.04], [0.06, -0.01, 0.14]]}, {"site": "H2", "mean": 0.14, "tensor": [[0.16, 0.01, 0.02], [0.01, 0.12, -0.04], [-0.01, -0.03, 0.14]]}, {"site": "H3", "mean": 0.13, "tensor": [[0.14, 0.11, 0.03], [0.09, 0.05, -0.04], [0.05, -0.04, 0.2]]}, {"site": "H4", "mean": 0.14, "tensor": [[0.18, 0.1, -0.01], [0.04, 0.1, -0.01], [0.02, -0.01, 0.13]]}, {"site": "S", "mean": -0.89, "tensor": [[-0.53, -0.24, 0.26], [-0.25, -0.79, 0.46], [0.2, 0.72, -1.35]]}], "infrared_active_frequencies_cm-1": [53, 67, 68, 83, 96, 104, 121, 126, 139, 140, 155, 160, 171, 175, 176, 187, 229, 255, 257, 269, 362, 411, 417, 436, 467, 476, 478, 479, 482, 562, 637, 660, 660, 753, 754, 780, 782, 830, 836, 837, 915, 923, 999, 1002, 1022, 1027, 1030, 1030, 1057, 1082, 1089, 1122, 1137, 1176, 1192, 1294, 1308, 1323, 1339, 1351, 1449, 1464, 1494, 1512, 1594, 1605, 1620, 1630, 2105, 2135, 3162, 3164, 3180, 3180, 3191, 3205, 3221, 3222], "permittivity_that_each_adds": [0.21, 0.03, 0.04, 0.14, 0.55, 0.01, 0.02, 0.0, 0.14, 0.0, 0.03, 0.04, 0.07, 0.06, 0.0, 0.03, 0.01, 0.0, 0.08, 0.12, 0.0, 0.0, 0.01, 0.0, 0.0, 0.0, 0.0, 0.0, 0.0, 0.0, 0.0, 0.0, 0.0, 0.0, 0.0, 0.01, 0.0, 0.0, 0.0, 0.0, 0.0, 0.0, 0.0, 0.0, 0.0, 0.0, 0.0, 0.0, 0.0, 0.0, 0.0, 0.0, 0.0, 0.0, 0.0, 0.0, 0.0, 0.0, 0.0, 0.0, 0.0, 0.01, 0.0, 0.0, 0.0, 0.0, 0.0, 0.0, 0.02, 0.01, 0.0, 0.0, 0.0, 0.0, 0.0, 0.0, 0.0, 0.0], "other_optical_frequencies_cm-1": [41, 55, 56, 66, 68, 77, 99, 103, 105, 119, 138, 146, 148, 156, 157, 167, 177, 177, 187, 227, 247, 262, 271, 364, 410, 421, 442, 467, 478, 478, 487, 489, 568, 638, 660, 662, 751, 756, 781, 785, 833, 838, 839, 912, 922, 998, 1000, 1022, 1025, 1028, 1030, 1059, 1083, 1089, 1121, 1136, 1171, 1190, 1295, 1308, 1323, 1341, 1352, 1449, 1466, 1494, 1510, 1595, 1606, 1620, 1631, 2103, 2107, 3163, 3164, 3179, 3179, 3191, 3205, 3222, 3222], "highest_polar_longitudinal_frequency_cm-1": 3222}, "structure": {"cell": {"a": 7.519, "b": 15.917, "c": 10.505, "beta": 91.04}, "sites": [["Mn", "4e", 0, 0.0904, 0.25], ["C", "8f", 0.0844, 0.2316, 0.889], ["C", "8f", 0.0877, 0.2792, 0.2198], ["C", "8f", 0.1592, 0.1531, 0.8697], ["C", "8f", 0.1749, 0.3527, 0.1849], ["C", "8f", 0.1801, 0.3019, 0.8536], ["C", "8f", 0.2001, 0.0302, 0.551], ["N", "8f", 0.1492, 0.0143, 0.1321], ["N", "8f", 0.1602, 0.2031, 0.1995], ["H", "8f", 0.0454, 0.2384, 0.569], ["H", "8f", 0.0895, 0.0966, 0.8963], ["H", "8f", 0.1155, 0.4138, 0.1993], ["H", "8f", 0.1289, 0.3648, 0.868], ["S", "8f", 0.2345, 0.4072, 0.5607]], "relaxed_in": "r²SCAN+rVV10", "starting_structure": "a measured one from the Crystallography Open Database"}, "ground_state": {"method": "r²SCAN+rVV10", "program": "dft", "energy_above_hull_meV_per_atom": 216, "magnetic_order": "antiferromagnetic"}, "notes_on_the_results": {"notes": ["Of the 1.70 that the ions add to the mean permittivity, 0.55 comes from the vibration at 96 cm⁻¹ (kinetic energy 40% S, 27% C, 18% N and 14% Mn), 0.21 from that at 53 cm⁻¹ (65% C and 16% S) and 0.14 from that at 83 cm⁻¹ (47% Mn and 41% C). The polar vibrations' mean frequency, weighted by what each adds and taken over inverse squares, is 94 cm⁻¹.", "The lowest optical vibration's kinetic energy is 44% C, 26% Mn, 14% S and 13% N, and the highest one's 91% H.", "The structure's symmetry forbids piezoelectricity.", "For comparison, the crystal was relaxed again and calculated wholly in PBEsol, with a U of 3.9 eV on Mn, without dispersion forces. Its volume there is 11.1% larger. Its gap on the k-mesh is then 2.13 eV. That gives a mean electronic permittivity of 3.12 and a static one of 5.21, with the lowest vibration at 32 cm⁻¹. That relaxation, and any run in PBEsol with phonons or Berry phases, count in this record's times, but not in its values."]}, "run_times": {"this_property": ["r²SCAN+rVV10 finite-difference Γ-point phonons with their ground state (54 atoms, 24 k-points, spin-polarised): 30 min on 16 vCPUs (AMD EPYC).", "r²SCAN+rVV10 single point with Berry-phase polarisation, 82 runs (54 atoms, 48 k-points, spin-polarised): 18 s to 2.8 min each on 16 vCPUs, summing to 72 min.", "HSE06 single point (54 atoms, 12 k-points, spin-polarised): 62 s on 16 vCPUs (AMD EPYC).", "HSE06 DFPT permittivity and Born charges with their ground state (54 atoms, 12 k-points, further k-points of its own for the field's response, spin-polarised): 9.0 min on 32 vCPUs (AMD EPYC).", "PBEsol+U single point (54 atoms, 18 k-points, spin-polarised): 9 s on 16 vCPUs (AMD EPYC).", "PBEsol+U relaxation, 3 runs (54 atoms, spin-polarised): from 31 s (18 k-points, 2 steps) to 1.7 min (18 k-points, 16 steps) on 16 vCPUs (Intel Xeon), summing to 3.4 min.", "PBEsol+U single point with band energies, 3 runs (54 atoms, 60 k-points, spin-polarised): from 43 s (bands at 30 k-points) to 1.8 min (bands at 64 k-points) on 16 vCPUs, summing to 3.5 min.", "PBEsol+U DFPT Γ-point phonons, permittivity and Born charges with their ground state (54 atoms, 24 k-points, further k-points of its own for the field's response, spin-polarised): 32 min on 16 vCPUs (Intel Xeon).", "Together these used 43 vCPU-hours."]}}